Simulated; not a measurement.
{"formula": "Cs3AcSb2O8", "space_group": "P-3m1", "property": "refractive index and optical absorption", "method": {"name": "r²SCAN by independent particles, moved to HSE06's gap, without excitons, local fields, phonons or spin–orbit coupling", "program": "dft", "known_error": "In our tests on 54 crystals with direct gaps over 1.2 eV, it missed the refractive index measured below the gap by 3% on average, while Abbe numbers were about a quarter too high, and absorption near the edge was often only half the measured."}, "notes": ["If p, d or f levels of Sb form a band edge, spin–orbit coupling mixes them, which can brighten a weak or forbidden transition, though not one that parity forbids, and can shrink the spread between polarisations.", "The remaining notes are on the crystal's structure and ground state.", "The gap in r²SCAN is typically 20 to 30% too narrow, by our tests."], "caution": "Some of these results are doubtful; see the notes after them.", "values": {"refractive_index_at_long_wavelengths": 1.74, "electronic_permittivity": 3.03, "refractive_index_at_589_nm": 1.77, "refractive_index_at_589_nm_by_polarisation": {"across c": 1.76, "along c": 1.8}, "birefringence_at_long_wavelengths": 0.039, "birefringence_at_589_nm": 0.043, "abbe_number": 37, "onset_of_direct_absorption_at_1_per_μm_eV": 4.86, "onset_above_band_gap_eV": 0.29, "onset_of_direct_absorption_at_10_per_μm_eV": 5.41, "direct_absorption_at_589_nm_per_μm": 0, "efficiency_of_an_ideal_solar_cell_0.5_μm_thick_by_direct_absorption_percent": 0.0}, "structure": {"cell": {"a": 6.513, "c": 8.468}, "sites": [["Cs", "1a", 0, 0, 0], ["Cs", "2d", "1/3", "2/3", 0.3033], ["Ac", "1b", 0, 0, 0.5], ["Sb", "2d", "1/3", "2/3", 0.7577], ["O", "2d", "1/3", "2/3", 0.9757], ["O", "6i", 0.1781, 0.8219, 0.6719]], "relaxed_in": "r²SCAN", "starting_structure": "a calculated one from the Alexandria database"}, "ground_state": {"method": "r²SCAN", "program": "dft", "energy_above_hull_meV_per_atom": 48, "magnetic_order": "none"}, "notes_on_the_results": {"notes": ["Every transition is moved up by 1.06 eV, which makes the least direct gap 4.57 eV, as in HSE06. That is also its band gap.", "The transition across r²SCAN's least direct gap, at Γ, is weak: its Kane energy 2|p|²/m is 0.53 eV, as a mean over polarisations (0.80 across c and 0.00 along c). That is summed over the 2 transitions within about 0.03 eV of the lowest. The first transition at that point whose mean Kane energy is 1 eV or more lies 0.79 eV higher.", "Some polarisation reaches 1 per μm at 4.69 eV, and at 5.32 eV all of them do, a spread of 0.62 eV. By axis, it is first reached at 4.69 eV across c and 5.32 eV along c.", "Up to 12 eV, the mean ε₂, smoothed by 0.1 eV, has peaks of 3.0 at 6.2 eV, 3.6 at 8.4 eV and 2.8 at 11.2 eV.", "Spin–orbit coupling, which is left out, narrows the least direct gap by 0.05 eV, and may move the onsets by as much.", "The onsets share the error of HSE06's gap. In our tests on crystals other than halides to which it gave 4 to 6 eV, HSE06 missed 14 measured band gaps by 0.4 eV on average, nearly always too narrow, and 28 edges of absorption by as much, either way."]}, "run_times": {"this_property": ["HSE06 single point with band energies (14 atoms, 18 k-points, bands at 2 k-points): 29 s on 16 vCPUs (Intel Xeon).", "r²SCAN single point with independent-particle optics, 2 runs (14 atoms, 72 k-points): 19 s (1 k-point for the optics, 43 empty bands) and 16 min (71 empty bands, k·p interpolation between the k-points) on 4 vCPUs (Intel Xeon).", "Together these used 74 vCPU-minutes."]}}